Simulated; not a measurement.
{"formula": "WFe3", "space_group": "P4/mmm", "property": "plasma frequency and Fermi velocity", "method": {"name": "r²SCAN", "program": "The DFT code and BoltzTraP2 26.3.1", "known_error": "In our tests on 28 metals, its plasma frequencies missed the measured ones by 13% in the median and were mostly too high, most of all in the magnets Fe and FeSn, at 1.7 and 2.6 times the measured."}, "notes": ["BoltzTraP2 interpolated the bands from 354 irreducible k-points. The sums over the Fermi surface are at 300 K, without spin–orbit coupling. The plasma frequency is Drude's, unscreened. All electrons are taken to have one mean free path λ, which isn't calculated. Correlations that make electrons heavier are left out.", "These are the figures of the magnetic order that is given, and can change much with that order.", "The remaining notes are on the crystal's structure and ground state.", "r²SCAN puts the magnetic metals Cr, Fe and Co too low in energy beside many of their compounds, so one that has been made can seem unstable, most of all where that element is among its competing phases.", "r²SCAN can give a metal moments that are too large, or that the real one lacks, and can choose the wrong order."], "structure": {"cell": {"a": 2.913, "c": 5.921}, "sites": [["W", "1a", 0, 0, 0], ["Fe", "1b", 0, 0, 0.5], ["Fe", "2h", 0.5, 0.5, 0.2655]], "relaxed_in": "r²SCAN", "starting_structure": "a calculated one from the Alexandria database"}, "values": {"plasma_frequency_eV": 4.89, "rms_fermi_velocity_1e5_m_per_s": 4.73, "resistivity_times_mean_free_path_1e-16_ohm_m2": 10.6, "lowest_plasma_frequency_eV": 4.88, "highest_plasma_frequency_eV": 4.89, "resistivity_times_mean_free_path_along_best_axis_1e-16_ohm_m2": 10.4, "resistivity_times_mean_free_path_along_worst_axis_1e-16_ohm_m2": 10.9, "spin_polarisation_of_current_percent": 17}, "ground_state": {"method": "r²SCAN", "program": "dft", "energy_above_hull_meV_per_atom": 103, "magnetic_order": "ferromagnetic"}, "notes_on_the_results": {"notes": ["The plasma frequency is 4.88 eV in the ab plane and 4.89 along c, with a root mean square of 4.89.", "The resistivity times λ is 10.4 × 10⁻¹⁶ Ω m² in the ab plane and 10.9 along c, with a harmonic mean of 10.6.", "The mean plasma frequency is 3.73 eV for the majority spin and 3.15 eV for the minority spin, which add in squares. In these sums the two spins have 0.30 and 0.21 states per eV and atom, with root-mean-square velocities of 4.70 and 4.79 × 10⁵ m/s. With one relaxation time, the current's spin polarisation is 17%, in favour of the majority spin."]}, "run_times": {"this_property": ["r²SCAN single point with band energies (4 atoms, 4,096 k-points, bands at 147 k-points, spin-polarised): 39 s on 4 vCPUs (Intel Xeon).", "r²SCAN single point with band energies, 2 runs (4 atoms, 4,096 k-points, spin-polarised): 6 s (bands at 320 k-points) and 19 s (bands at 354 k-points) on 16 vCPUs.", "BoltzTraP2, band interpolation and Boltzmann transport, 2 runs (4 atoms, 12 bands): 12 s (354 irreducible k-points) and 14 s (147 irreducible k-points) on 4 vCPUs (AMD EPYC).", "Together these used 11 vCPU-minutes."]}}